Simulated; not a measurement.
{"material": "amorphous Hf₅₆Ta₄₄ oxide", "nominal_atomic_percent": {"Hf": 17.39, "O": 68.94, "Ta": 13.66}, "how_its_cells_were_made": "The learned potential PET-MAD-S 1.6 cooled 6 melts of about 102 atoms (starting temperature 4400 to 4500 K) at 96 to 99 K/ps, with its pressure corrected to DFT's, to 45% of their starting temperature, and then to 300 K in a few ps. VASP, in r²SCAN+rVV10 without spin, then relaxed each glass's atoms and volume at 0 K. Springs kept the hot anions from pairing. So fast a quench leaves more disorder than a real glass has, and the composition may really crystallise or unmix.", "cell": "Number 3 of 6. One cell's values scatter about the glass's.", "atoms_in_the_cell": {"Hf": 18, "O": 71, "Ta": 14}, "structure": {"method": "A learned potential's quench, last relaxed in r²SCAN+rVV10 by our DFT code.", "cubic_cell_side_angstrom": 11.015, "positions_angstrom": {"Hf": [[0.67, 8.9, 5.08], [8.1, 8.47, 0.02], [9.67, 3.21, 3.8], [5.67, 8.72, 2.2], [0.68, 0.36, 2.74], [6.76, 5.07, 2.95], [4.57, 1.71, 9.89], [3.15, 8.2, 7.6], [5.6, 9.44, 9.25], [7.38, 2.58, 1.12], [7.5, 4.6, 6.27], [6.66, 8.61, 6.09], [9.75, 6.38, 5.26], [0.12, 9.2, 8.96], [5.82, 6.1, 0.01], [8.39, 0.86, 9.84], [9.64, 0.19, 6.35], [0.21, 3.13, 6.63]], "O": [[10.06, 10.03, 2.11], [6.52, 1.97, 10.36], [5.0, 10.37, 3.23], [2.2, 1.19, 3.76], [5.36, 0.32, 8.44], [1.78, 0.03, 1.07], [6.08, 6.76, 2.1], [8.37, 9.75, 5.69], [7.92, 0.76, 7.61], [7.39, 10.14, 10.04], [10.53, 10.63, 4.54], [7.01, 2.71, 6.03], [3.87, 3.21, 0.04], [5.29, 5.38, 9.24], [7.54, 9.45, 1.79], [2.68, 4.9, 9.04], [7.93, 5.58, 4.44], [4.96, 2.78, 8.02], [3.7, 8.84, 1.43], [1.67, 10.48, 9.34], [5.26, 7.42, 5.12], [1.03, 5.0, 6.87], [8.6, 1.12, 0.73], [4.99, 8.96, 7.32], [6.07, 10.87, 5.78], [0.97, 8.68, 0.06], [3.78, 6.06, 0.42], [7.81, 3.25, 3.12], [5.94, 8.28, 0.05], [7.76, 0.43, 3.75], [10.79, 9.61, 7.0], [10.65, 2.01, 2.69], [9.49, 7.62, 1.23], [3.53, 6.38, 7.02], [2.92, 6.19, 4.02], [5.21, 4.62, 3.97], [0.37, 3.46, 8.64], [5.65, 5.19, 6.63], [4.67, 1.79, 5.03], [0.88, 5.0, 10.68], [2.62, 1.8, 9.19], [3.5, 4.1, 6.0], [7.85, 5.03, 8.13], [3.67, 8.71, 9.55], [10.22, 10.93, 9.65], [9.48, 8.26, 9.52], [1.38, 7.49, 8.59], [9.73, 8.14, 4.11], [0.69, 6.86, 4.93], [7.99, 6.97, 6.39], [0.94, 6.71, 2.12], [4.36, 10.9, 10.75], [8.98, 2.78, 9.46], [7.09, 8.22, 8.27], [1.22, 9.23, 3.17], [2.12, 4.34, 2.08], [9.13, 3.91, 0.97], [10.86, 1.29, 7.65], [10.36, 5.13, 3.57], [2.32, 9.1, 6.1], [9.92, 1.99, 5.41], [9.97, 5.53, 9.42], [1.23, 3.67, 4.59], [7.67, 6.6, 10.3], [1.96, 1.91, 6.46], [0.33, 2.27, 10.88], [6.46, 4.48, 0.98], [5.82, 1.81, 2.23], [6.99, 8.68, 3.97], [9.59, 4.35, 5.93], [10.22, 6.74, 7.34]], "Ta": [[2.83, 9.78, 0.12], [8.51, 6.77, 8.39], [10.15, 3.81, 10.47], [0.85, 1.33, 9.33], [4.25, 4.59, 7.92], [2.68, 4.62, 0.27], [4.32, 5.83, 5.18], [0.75, 5.62, 8.57], [2.81, 2.47, 5.0], [0.11, 8.35, 1.7], [6.19, 1.27, 6.96], [1.28, 5.42, 3.45], [8.6, 9.7, 3.56], [5.86, 0.83, 3.79]]}}, "density": {"method": "The volume that VASP's r²SCAN+rVV10 gave after the learned potential's quench.", "known_error": "It was 4% from the measured density (root mean square) in 45 oxide glasses and dense films.", "g_per_cm3": 8.55}, "thermal_conductivity": {"method": "Calculated by the harmonic theory of Allen and Feldman, in r²SCAN+rVV10 without spin, by our plane-wave PAW DFT code. That relaxed the cell's atoms again at its volume, to 0.003 eV/Å, and found its force constants by perturbation theory, at 500 eV and Γ. They were interpolated to 4×4×4 wavevectors, with the long-ranged forces of the Born charges. A mode's diffusivity sums its couplings to the others by the heat flux, and we gave that sum's delta function a Gaussian's standard deviation of 1.1 meV, which is four spacings of the lower half of the modes. The modes have Bose–Einstein statistics, and the structure is frozen at every temperature. Anharmonicity, the long free paths of sound waves, any electrons' heat and a film's interfaces are left out.", "known_error": "It usually reads low, and it failed its check on films. For about 55 bulk oxide glasses at room temperature, it gave a median 0.8 of the measured value, and 0.65 to 1.1 for eight in ten. About a quarter of those were measured as diffusivities, which we multiplied by our own heat capacities. For 19 oxide and nitride films the median was 0.8 too, but that range was 0.5 to 1.6, and it predicted the changes between one laboratory's films no better than assuming none. In–Zn and In–Ga–Zn oxides read 0.45 to 0.75, and no oxide of Hf or Zr could be checked. Other temperatures are nearly unchecked, and the cold values can be much lower still, as Si₃N₄'s was at 100 K.", "at_300_k_w_per_m_k": 0.73, "along_x_y_and_z_at_300_k_w_per_m_k": [0.776, 0.742, 0.673], "by_temperature_w_per_m_k": {"100 K": 0.359, "150 K": 0.49, "200 K": 0.593, "250 K": 0.671, "300 K": 0.73, "400 K": 0.808, "500 K": 0.853, "600 K": 0.881}}, "dielectric_response": {"method": "Perturbation theory in r²SCAN+rVV10 by our DFT code, on a shifted 2×2×2 mesh, with the ions' part from the harmonic modes at Γ. One soft mode can dominate that part in a cell.", "known_error": "These weren't themselves checked against measurements. In 356 oxide cells both constants were a median 2% above those of a method in VASP, whose static constant erred by about 25% against measured oxides. That one was 1.6 to 1.8 times too high for five of nine films with much La or Zr, and only 0.4 to 0.6 of the four highest measured constants, those of Nb₂O₅, SrTa₂O₆, LaLuO₃ and a bismuth borate.", "electronic_dielectric_constant": 4.32, "static_dielectric_constant": 18.5, "mean_born_charges_e": {"Hf": 5.17, "O": -2.47, "Ta": 5.87}}, "run_times": ["r²SCAN+rVV10 relaxation, perturbation theory with a field and Allen–Feldman sums in our DFT code (103 atoms): 733 s on 16 vCPUs (AMD EPYC)."]}